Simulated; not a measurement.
{"formula": "BaSrAuGa", "space_group": "Amm2", "property": "orbital make-up of the electronic states", "method": {"name": "r²SCAN, with Löwdin's projections of the states", "program": "our DFT code", "known_error": "In our tests on 61 crystals, our DFT code and VASP agreed within 0.05 eV on a centre and 1 point on a share nine times in ten, but another choice of orbitals often changes a share by 10 to 60% of itself, and typically moves a centre by 0.1 eV, or by 0.3 for an early metal's d and 0.7 for a metal's p."}, "notes": ["Our DFT code projects the states on free atoms' orbitals, made orthogonal by Löwdin's method, and our own script averages over energy, so counts and shares are approximate.", "A shell's centre is the mean energy of the middle 80% of its filled states, over all its element's atoms, and its marks are the means around their 10% and 90% points. Its count includes its share of the bonds, so a formally empty shell has one too.", "Energies are from the Fermi level, and states are counted down to −12 eV, or −17 for Ba 5p, Ga 4s and Ga 4p. A shell may have gaps between its marks, so its centre is a mean and needn't be a level. Weight in a distant band can pull a mark far out, and the centre too.", "Densities of states are of both spins, and are converged to about 5%, except beside narrow peaks and in dips. Those at the Fermi level are averaged over about 0.1 eV, so beside a steep edge they take in its tail.", "The rest of the states lies in shells that aren't named, such as most elements' outer s, or in no orbital, as between the atoms. Most metals' empty p shells aren't projected on, so their neighbours' counts and shares take in part of that weight.", "The empty d shells of Ba and Sr are projected on for the shares, and not for the counts.", "The d shells of Ba and Sr are wide enough to take in part of the neighbours' states, so their weight at the Fermi level can be too high.", "These states are calculated without spin–orbit coupling, which would split Au 5d and Ba 5p."], "values": {"filled_shells": {"Ba 5p": {"electrons_per_atom": 6.0, "centre_eV": -14.13, "lower_mark_eV": -14.2, "upper_mark_eV": -14.0}, "Au 5d": {"electrons_per_atom": 9.7, "centre_eV": -4.73, "lower_mark_eV": -5.1, "upper_mark_eV": -4.3}, "Ga 4s": {"electrons_per_atom": 1.6, "centre_eV": -5.9, "lower_mark_eV": -7.4, "upper_mark_eV": -2.4}, "Ga 4p": {"electrons_per_atom": 3.1, "centre_eV": -1.57, "lower_mark_eV": -5.0, "upper_mark_eV": -0.2}}, "states_at_the_fermi_level_per_eV_per_atom": 0.78, "mean_states_per_eV_per_atom_in_ranges_from_the_fermi_level": {"−1.5 to 0 eV": 0.58, "−0.3 to 0 eV": 0.71, "0 to 0.3 eV": 0.77, "0 to 1.5 eV": 0.82}, "shares_at_the_fermi_level_percent": {"Ga 4p": 40, "Ba 5d": 26, "Sr 4d": 19, "Au 5d": 3, "the rest": 11}, "states_at_the_fermi_level_per_eV_per_atom_of_its_element": {"Ba 5d": 0.79, "Sr 4d": 0.6, "Au 5d": 0.096, "Ga 4s": 0.015, "Ga 4p": 1.25}}, "structure": {"cell": {"a": 4.671, "b": 4.936, "c": 11.295}, "sites": [["Ba", "2a", 0, 0, 0], ["Sr", "2b", 0.5, 0, 0.2905], ["Au", "2b", 0.5, 0, 0.5987], ["Ga", "2a", 0, 0, 0.7016]], "relaxed_in": "r²SCAN", "starting_structure": "a calculated one from the Alexandria database"}, "ground_state": {"method": "r²SCAN", "program": "our DFT code", "energy_above_hull_meV_per_atom": 74, "magnetic_order": "none"}, "notes_on_the_results": {"notes": ["Within 1.5 eV of the Fermi level the density of states, per eV and atom and averaged over about 0.1 eV, is highest (0.98) at +1.25 eV. Within 1.5 eV of the Fermi level it is lowest (0.41) at the lower end of that range."]}, "run_times": {"this_property": ["Our DFT code, r²SCAN single point with density of states, 2 runs (4 atoms, 8×8×8 k-mesh, 3,150-point k-mesh for the density of states): 28 to 37 s each on 16 vCPUs (AMD EPYC).", "Of these, the runs added for the analysis of the shells (methods run: r²SCAN) used 9.9 vCPU-minutes.", "Of these, the runs added for the analysis of the Fermi level (methods run: r²SCAN) used 7.5 vCPU-minutes.", "A calculation may also rest on runs that weren't added for it."]}}